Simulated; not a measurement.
{"formula": "Tl2VIBr5", "space_group": "Imm2", "property": "effective masses", "method": {"name": "r²SCAN+U+rVV10 without spin–orbit coupling or phonons, as the bare bands' conductivity masses, averaged over each edge's carriers at 300 K", "program": "The DFT code and BoltzTraP2 26.3.1", "known_error": "We have no test on magnets, whose masses depend strongly on the functional and the U."}, "notes": ["The layers lie in the ab plane.", "A carrier's mass is the harmonic mean over directions.", "The distance to the next band is the least at one k-point, among the states within 0.1 eV of the edge.", "Spin–orbit coupling on its heavy atoms can change the masses markedly.", "The moments are held in their order, which a real crystal may have lost at 300 K. Another order, even of nearly the same energy, can halve or double a heavy mass.", "Values are capped at 50 mₑ. A heavier mass is only rough, and the interpolation's noise can make it far too light.", "These masses can depend strongly on the U, and with the same U two codes differed by a quarter in one of our tests. Real carriers in such a crystal may hop as small polarons, which are left out.", "The remaining notes are on the crystal's structure and ground state.", "In our tests on five chlorides and bromides, the gap in r²SCAN with a U was up to 1.5 eV too narrow.", "r²SCAN+U+rVV10 can choose the wrong magnetic order, or give one to a crystal that really has none.", "A U can give moments to a compound with one d electron that really has none, as it does the metal SrVO₃, and VO₂, whose ions really pair.", "With a U, an order of the d orbitals can distort a crystal far more than it really does."], "caution": "Some of these results are doubtful; see the notes after them.", "values": {"electron_mass_mₑ": 1.8, "electron_masses_by_direction_mₑ": {"along a": 0.92, "along b": 1.9, "along c": "over 50"}, "electron_mass_within_layers_mₑ": 1.2, "electron_density_of_states_mass_mₑ": 2.3, "effective_density_of_conduction_states_at_300_K_per_cm3": 8.5e+19, "distance_to_the_next_conduction_band_of_its_spin_eV": 0.1, "hole_mass_mₑ": 0.86, "hole_masses_by_direction_mₑ": {"along c": 0.76, "along a": 0.88, "along b": 0.97}, "hole_mass_within_layers_mₑ": 0.92, "hole_density_of_states_mass_mₑ": 1.2, "effective_density_of_valence_states_at_300_K_per_cm3": 3.5e+19, "distance_to_the_next_valence_band_of_its_spin_eV": 0.0}, "structure": {"cell": {"a": 7.151, "b": 7.158, "c": 10.757}, "sites": [["Tl", "2a", 0, 0, 0], ["Tl", "2a", 0, 0, 0.4796], ["V", "2b", 0, 0.5, 0.2359], ["I", "2b", 0, 0.5, 0.4906], ["Br", "2b", 0, 0.5, 0.0027], ["Br", "8e", 0.2421, 0.2564, 0.2414]], "relaxed_in": "r²SCAN+U+rVV10 (U = 1 eV on V)", "starting_structure": "a calculated one from the Alexandria database"}, "ground_state": {"method": "r²SCAN+U+rVV10", "program": "dft", "energy_above_hull_meV_per_atom": 66, "magnetic_order": "antiferromagnetic"}, "notes_on_the_results": {"notes": ["Electrons: 0.92 mₑ along a, 1.88 along b and 61 along c, with a harmonic mean of 1.83. Within the layers the mass runs from 0.92 mₑ along a to 1.88 along b, with a harmonic mean of 1.23. Their density-of-states mass, with all bands and valleys, is 2.26 mₑ. At the edge's own wavevector, the next band of its spin lies 0.26 eV higher. Among the states within 0.1 eV of the edge, that vertical distance falls to about 0.10 eV.", "The gap of these bands, 0.35 eV, is well under HSE06's, 1.32, but HSE06 can overstate the gaps of such compounds, so either may be the nearer.", "The real crystal may be a metal, without these band edges.", "The magnetic cell is twice as large as the crystal's primitive cell. That folds the bands, so the next band can be the same one, brought from another wavevector.", "The remaining notes are on the crystal's structure and ground state.", "The crystal's relaxation began in space group I4mm with 9 atoms in the primitive cell, and didn't keep that symmetry.", "The spins lie 7.2 Å or more apart and hardly couple, so they would be paramagnetic at all but the lowest temperatures."]}, "run_times": {"this_property": ["r²SCAN+U+rVV10 single point with band energies, 6 runs (18 atoms, 72 k-points, spin-polarised): from 50 s (bands at 26 k-points) to 3.5 min (bands at 320 k-points) on 16 vCPUs (Intel Xeon), summing to 16 min.", "BoltzTraP2, band interpolation and Boltzmann transport (18 atoms, 14 bands, 489 irreducible k-points): 9 s on 4 vCPUs (AMD EPYC).", "Together these used 4.3 vCPU-hours."]}}